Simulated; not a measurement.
{"formula": "Na2In2B2P4O16(OH)2", "space_group": "P2_1/c", "property": "spin–orbit splittings at the band edges", "method": {"name": "r²SCAN with spin–orbit coupling", "program": "dft", "known_error": "In our tests on 11 semiconductors with no atom heavier than tellurium, r²SCAN's split-off energies were typically 5% under the measured ones (in Carrier and Wei, arXiv:cond-mat/0403409), while its gaps are usually too narrow, and its spin splittings have had only one test against measurement (Sakano et al., arXiv:1205.3005)."}, "notes": ["The bands, and so the gap, were made self-consistent with spin–orbit coupling, with no atom moved.", "The crystal has an inversion, which with time reversal keeps every level twofold, so no band's spins are split.", "The remaining notes are on the crystal's structure and ground state.", "The gap in r²SCAN is typically 20 to 30% too narrow, by our tests."], "caution": "The crystal's structure or ground state is in some doubt; see the notes after the results.", "values": {"r²SCAN_gap_without_the_coupling_eV": 5.18, "r²SCAN_gap_with_the_coupling_eV": 5.18, "valence_top_at": "Γ", "conduction_bottom_at": "Γ", "valence_spin_splitting_meV": 0, "valence_spin_splitting_coefficient_α_eV_Å": 0, "conduction_spin_splitting_meV": 0, "conduction_spin_splitting_coefficient_α_eV_Å": 0}, "structure": {"cell": {"a": 5.184, "b": 16.823, "c": 8.98, "beta": 121.24}, "sites": [["Na", "4e", 0.0221, 0.1618, 0.1641], ["In", "4e", 0.4771, 0.6598, 0.7992], ["H", "4e", 0.2711, 0.0289, 0.5206], ["B", "4e", 0.3518, 0.5242, 0.2432], ["P", "4e", 0.2328, 0.6689, 0.078], ["P", "4e", 0.2609, 0.0873, 0.9326], ["O", "4e", 0.0164, 0.6357, 0.6197], ["O", "4e", 0.0588, 0.1993, 0.5795], ["O", "4e", 0.1487, 0.5861, 0.1248], ["O", "4e", 0.1777, 0.0132, 0.8115], ["O", "4e", 0.3432, 0.7199, 0.2405], ["O", "4e", 0.362, 0.0572, 0.1199], ["O", "4e", 0.4231, 0.0318, 0.6432], ["O", "4e", 0.487, 0.6588, 0.0398], ["O", "4e", 0.4852, 0.6329, 0.5665]], "relaxed_in": "r²SCAN", "starting_structure": "a measured one from the Crystallography Open Database"}, "ground_state": {"method": "r²SCAN", "program": "dft", "energy_above_hull_meV_per_atom": 0, "magnetic_order": "none"}, "notes_on_the_results": {"notes": ["Without the coupling, neither edge is a threefold level that lies clear of the other bands, so no split-off energy is given.", "The remaining notes are on the crystal's structure and ground state.", "Learned potentials relaxed some other structures of this formula and put them higher, and DFT didn't calculate them, so one may still be lower."]}, "run_times": {"this_property": ["r²SCAN+SOC single point with band energies (60 atoms, 18 k-points, with a search for the band edges over many further k-points): 51 s on 16 vCPUs (AMD EPYC)."]}}